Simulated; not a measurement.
{"formula": "MnAuSn", "space_group": "F-43m", "property": "plasma frequency and Fermi velocity", "method": {"name": "r²SCAN", "program": "The DFT code and BoltzTraP2 26.3.1", "known_error": "In our tests on 28 metals, its plasma frequencies missed the measured ones by 13% in the median and were mostly too high, most of all in the magnets Fe and FeSn, at 1.7 and 2.6 times the measured."}, "notes": ["BoltzTraP2 interpolated the bands from 120 irreducible k-points. The sums over the Fermi surface are at 300 K, without spin–orbit coupling. The plasma frequency is Drude's, unscreened. All electrons are taken to have one mean free path λ, which isn't calculated. Correlations that make electrons heavier are left out.", "These are the figures of the magnetic order that is given, and can change much with that order.", "The remaining notes are on the crystal's structure and ground state.", "r²SCAN can give a metal moments that are too large, or that the real one lacks, and can choose the wrong order.", "r²SCAN's large moments on Mn made several metals' volumes over 5% too large in our tests."], "structure": {"cell": {"a": 6.344}, "sites": [["Mn", "4a", 0, 0, 0], ["Au", "4c", 0.25, 0.25, 0.25], ["Sn", "4b", 0.5, 0.5, 0.5]], "relaxed_in": "r²SCAN", "starting_structure": "a calculated one from the Materials Project"}, "values": {"plasma_frequency_eV": 5.89, "rms_fermi_velocity_1e5_m_per_s": 10.1, "resistivity_times_mean_free_path_1e-16_ohm_m2": 15.2, "spin_polarisation_of_current_percent": 76}, "ground_state": {"method": "r²SCAN", "program": "dft", "energy_above_hull_meV_per_atom": 0, "magnetic_order": "ferromagnetic"}, "notes_on_the_results": {"notes": ["The mean plasma frequency is 5.53 eV for the majority spin and 2.02 eV for the minority spin, which add in squares. In these sums the two spins have 0.17 and 0.10 states per eV and atom, with root-mean-square velocities of 12.0 and 5.68 × 10⁵ m/s. With one relaxation time, the current's spin polarisation is 76%, in favour of the majority spin."]}, "run_times": {"this_property": ["r²SCAN single point with band energies, 3 runs (3 atoms, 15×15×15 k-mesh, spin-polarised): from 25 s (bands at 320 k-points) to 31 s (bands at 120 k-points) on 4 vCPUs, summing to 83 s.", "BoltzTraP2, band interpolation and Boltzmann transport, 2 runs (3 atoms, 6 bands): 10 s (56 irreducible k-points) and 10 s (120 irreducible k-points) on 4 vCPUs (AMD EPYC).", "Together these used 6.9 vCPU-minutes."]}}